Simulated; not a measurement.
{"formula": "BaAl2As2", "space_group": "P2_1/c", "property": "vacancy", "of": {"defect": "As vacancy", "site": ["As", "4e", 0.2895, 0.1172, 0.9644], "charge": 0}, "method": {"name": "r²SCAN+rVV10 supercell, relaxed in a fixed cell", "program": "dft", "known_error": "In 25 pure metals the vacancy's energy was 0.3 eV from the measured one on average and up to 1.1 eV off, and five vacancies other than O's in compounds with a gap were 0.2 to 1.1 eV too low; no alloy or metallic compound was checked, and of magnetic compounds only two oxides, whose O vacancies were 0.3 and 0.9 eV too high."}, "notes": ["It is in a supercell of 60 atoms that repeats every 12.5 Å.", "In the compound the chemical potential of As is at most its element's, and wherever it is lower, the vacancy costs less by as much.", "Only the neutral defect was calculated, though in a crystal with a gap a charged one may cost less.", "An element's sites are numbered in the order in which the structure lists them.", "The remaining notes are on the crystal's structure and ground state.", "The gap in r²SCAN+rVV10 is typically 20 to 30% too narrow, by our tests."], "structure": {"cell": {"a": 7.598, "b": 9.882, "c": 7.598, "beta": 115.22}, "sites": [["Ba", "4e", 0.0851, 0.096, 0.2771], ["Al", "4e", 0.4402, 0.7108, 0.8755], ["Al", "4e", 0.4413, 0.0062, 0.7662], ["As", "4e", 0.2315, 0.6827, 0.0545], ["As", "4e", 0.2895, 0.1172, 0.9644]], "relaxed_in": "r²SCAN+rVV10", "starting_structure": "a guess, made by putting other elements into another crystal's structure, and relaxing or resizing it with learned potentials"}, "values": {"formation_energy_with_its_atom_put_in_its_element_eV": 3.23, "the_same_with_no_atom_moved_eV": 3.51, "element_as": "grey As (space group R-3m)", "change_of_net_moment_muB": 1.0}, "ground_state": {"method": "r²SCAN+rVV10", "program": "dft", "energy_above_hull_meV_per_atom": 13, "magnetic_order": "none"}, "notes_on_the_results": {"notes": ["Of the sites that DFT relaxed, the cheapest is As2.", "Relaxing moves the nearest atoms: 3 Al by 0.04 to 0.23 Å inwards.", "The crystal's gap in r²SCAN+rVV10 is 1.27 eV, and the vacancy leaves 1.0 electrons in it, about 0.7 eV above the valence band.", "A learned potential (PET-OMat) gave DFT its first guesses, and found no other low minimum by pushing the atoms around this vacancy. Also relaxed: As1, 0.07 eV higher (its largest move is Al's 0.25 Å and its highest filled level lies about 0.6 eV above the valence band)."]}, "run_times": {"this_property": ["The learned potential PET-OMat, relaxations of a supercell with a vacancy (59 atoms, 2 defect positions): 51 s on 16 vCPUs (AMD EPYC).", "r²SCAN+rVV10 relaxation in a fixed cell, 5 runs (4 k-points): from 25 s (59 atoms, 5 steps) to 79 s (59 atoms, spin-polarised, 4 steps) on 16 vCPUs, summing to 3.4 min.", "r²SCAN+rVV10 single point, 9 runs: from 9 s (20 atoms, 36 k-points) to 83 s (59 atoms, 12 k-points, spin-polarised) on 16 vCPUs (AMD EPYC), summing to 5.0 min.", "r²SCAN+rVV10 single point (20 atoms, 12 k-points): 14 s on 4 vCPUs (Intel Xeon).", "Together these used 2.5 vCPU-hours.", "Its runs, timed or not, include those on the perfect crystal, but not any shared ones behind its element's energy."]}}